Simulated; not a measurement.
{"formula": "Mn2NiPt9", "space_group": "P4/mmm", "property": "magnetocrystalline anisotropy and orbital moments", "method": {"name": "r²SCAN with spin–orbit coupling, in the projected form, by second variation, summed by tetrahedra", "program": "dft", "known_error": "On 20 ferromagnetic metals in our tests, given their measured structures and orders, it had the measured easy direction for 16 and the anisotropy constant within a factor of two for 10, but another order can reverse its sign. r²SCAN has no unique form for spins that can tilt. On 60 random magnets with small cells, in the DFT code but with smearing, older PAW data and coarser k-meshes, the spin–orbit part in its multicollinear form, which we trust less, differed from the projected form's by a median of 21%, and had the other sign for 6. In the projected form, second variation came within 10% of self-consistent runs for 56 of the 58 of those that had both."}, "notes": ["With so heavy an element, second variation can be a third off a self-consistent result.", "The anisotropy is for 0 K, and includes the dipolar energy. We haven't tested the orbital moments against measurements.", "An element's sites are numbered as they come in the structure.", "The remaining notes are on the crystal's structure and ground state.", "r²SCAN can give a metal moments that are too large, or that the real one lacks, and can choose the wrong order."], "structure": {"cell": {"a": 3.894, "c": 11.682}, "sites": [["Mn", "2g", 0, 0, 0.3313], ["Ni", "1a", 0, 0, 0], ["Pt", "1c", 0.5, 0.5, 0], ["Pt", "2e", 0, 0.5, 0.5], ["Pt", "2h", 0.5, 0.5, 0.332], ["Pt", "4i", 0, 0.5, 0.1642]], "relaxed_in": "r²SCAN", "starting_structure": "a calculated one from the Alexandria database"}, "values": {"anisotropy_constant_MJ_per_m3": -1.64, "anisotropy_energy_meV_per_magnetic_atom": -0.6, "easy_plane_at_right_angles_to": "c", "direction_is_clear_of_the_k_point_error": true, "field_that_turns_it_out_of_the_plane_T": 5.6, "spin_magnetisation_T": 0.74, "orbital_moments_μB": {"spins along c": {"Mn": 0.024, "Ni": 0.044, "Pt1": 0.052, "Pt2": 0.028, "Pt3": 0.026, "Pt4": 0.034}, "spins along a": {"Mn": 0.026, "Ni": 0.046, "Pt1": 0.038, "Pt2": 0.032, "Pt3": 0.026, "Pt4": 0.035}}}, "ground_state": {"method": "r²SCAN", "program": "dft", "energy_above_hull_meV_per_atom": 10, "magnetic_order": "ferromagnetic"}, "notes_on_the_results": {"notes": ["Spin–orbit coupling is added to the collinear state by second variation. In r²SCAN the spin moments within atomic spheres are Mn 4.07, Ni 1.18, Pt1 0.22, Pt2 0.26, Pt3 0.26, Pt4 0.21 μB. The magnetic atoms are taken to be those of Mn and Ni.", "The spins lie in the plane at right angles to c. Along c they cost 0.60 meV per magnetic atom more, so K = −1.64 MJ/m³, to within about 0.21 from the k-points and how they are summed.", "In meV per magnetic atom, the energy along a less that along c is made of −0.75 from spin–orbit coupling in second variation with smearing, +0.16 from removing the smearing and −0.01 from the dipolar fields between the atoms (without a sample's shape). Half the change in each element's spin–orbit energy is Mn −0.01, Ni −0.05, Pt −0.74. That splits what two elements cause together equally between them, and would add up to the first part if second order were exact.", "Orbital moments are means over a site's atoms, projected on orthogonalised (Löwdin) atomic orbitals, in second variation, and positive where parallel to the atom's spin.", "As a magnet it has no easy axis, and so no magnetic hardness.", "The dipolar part is summed over the spin density of the run without spin–orbit coupling. It leaves out each atom's field on itself, taking an atom to be all the points that lie nearest to it.", "In its projected form, r²SCAN sees the spin density only along the direction that is being tested, so a tilt of the spins away from that direction has no exchange field.", "The moments in this calculation differ from the ground state's by up to 0.16 μB, so it may be in another electronic state, with another anisotropy.", "The finest k-mesh has 5,400 points. The directions' energies are summed on it by tetrahedra, which have no smearing but converge more slowly with the k-mesh. The density, the spin and orbital moments and the elements' shares have a Gaussian smearing of 0.1 eV. The PAW data and the cutoff, of 627 eV, are the defaults of the DFT code."]}, "run_times": {"this_property": ["r²SCAN single point (12 atoms, 200 k-points, spin-polarised): 1.9 min on 4 vCPUs (Intel Xeon).", "NumPy and SciPy, dipolar sum over the spin density: 20 s on 4 vCPUs (Intel Xeon).", "r²SCAN single point with force-theorem magnetic anisotropy, continued from the converged state, 2 runs (12 atoms, 200 k-points, spin-polarised): 13 min (1,600-point k-mesh for the non-self-consistent bands) and 15 min (5,400-point k-mesh for the non-self-consistent bands) on 4 vCPUs (Intel Xeon).", "Together these used 2.1 vCPU-hours."]}}